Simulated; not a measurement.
{"formula": "Ti4MnCo3", "space_group": "P4/mmm", "property": "relaxed structure and formation energy", "method": {"name": "r²SCAN", "program": "dft", "known_error": "On magnetic metals in our tests, it missed measured formation enthalpies by 0.08 eV per atom and volumes by 2% on average. Its competing phases and elements may have used any of our builds. Put on one zero, their energies agreed within 0.13 meV per atom in nine of ten, but about one magnetic run in fifty ended in another state."}, "notes": ["A learned potential took the relaxation's first steps, and DFT finished it. No distortion of lower symmetry was looked for, except any that an order of spins or orbitals brings, so the crystal may be unstable against one.", "The hull is built from a list of measured and predicted phases of these elements, in the same method. Most of those were relaxed by a learned potential and then loosely by DFT, which in a few left the potential's cell as it was.", "In our tests the cohesive energies of 22 transition metals missed by 0.4 eV per atom on average, and a compound carries its elements' errors in proportion.", "The states at the Fermi level are averaged over about 0.1 eV.", "A label such as Ti1 counts that element's sites, in the structure's order.", "The formation energy is relative to ω-Ti (lower in r²SCAN than its usual form), antiferromagnetic δ-Mn (lower in r²SCAN than its usual form) and ferromagnetic fcc Co (lower in r²SCAN than its usual form).", "Our list of phases has no other structure of this formula, so none was compared.", "r²SCAN puts the magnetic metals Cr, Fe and Co too low in energy beside many of their compounds, so one that has been made can seem unstable, most of all where that element is among its competing phases. In our tests, the formation energies of CoSb, Co₂P, Zr₂Co, HfCo₂, FeGe, FeSi and Cr₃Si lay about 0.1 to 0.2 eV per atom above measured ones, but those of Pt's alloys with Cr or Fe (CrPt₃, FePt, FePt₃ and Fe₃Pt) lay about as far below.", "r²SCAN can give a metal moments that are too large, or that the real one lacks, and can choose the wrong order."], "structure": {"cell": {"a": 2.974, "c": 11.937}, "sites": [["Ti", "2g", 0, 0, 0.12], ["Ti", "2g", 0, 0, 0.3734], ["Mn", "1c", 0.5, 0.5, 0], ["Co", "1d", 0.5, 0.5, 0.5], ["Co", "2h", 0.5, 0.5, 0.251]], "relaxed_in": "r²SCAN", "before_relaxation": {"source": "a calculated one from the Alexandria database", "space_group": "P4/mmm", "cell": {"a": 2.994, "c": 11.677}, "sites": [["Ti", "2g", 0, 0, 0.1224], ["Ti", "2g", 0, 0, 0.3749], ["Mn", "1c", 0.5, 0.5, 0], ["Co", "1d", 0.5, 0.5, 0.5], ["Co", "2h", 0.5, 0.5, 0.2543]]}}, "values": {"formation_energy_eV_per_atom": -0.349, "energy_above_hull_meV_per_atom": 0, "cohesive_energy_eV_per_atom": 4.87, "band_gap_eV": 0.0, "states_at_fermi_level_per_eV_per_atom": 0.46, "unenhanced_sommerfeld_coefficient_mJ_per_K2_per_mol_of_atoms": 1.09, "density_g_per_cm3": 6.66, "volume_Å3_per_atom": 13.2, "magnetic_order": "ferromagnetic", "kind_of_order_is_decided_in_this_method": true, "net_moment_μB_per_formula_unit": 2.05, "dimensions_of_bonding": 3, "is_polar": false, "nearest_neighbours_Å": {"Ti–Mn": 2.54, "Ti–Co": 2.56}, "neighbours": {"Ti1": "4 Mn at 2.54 Å, 4 Co at 2.62 Å and 6 Ti (1 at 2.86, 4 at 2.97 and 1 at 3.02 Å)", "Ti2": "8 Co (4 at 2.56 and 4 at 2.59 Å) and 6 Ti (4 at 2.97 and 2 at 3.02 Å)", "Mn": "8 Ti at 2.54 Å, 4 Mn at 2.97 Å and 2 Co at 3.00 Å", "Co1": "8 Ti at 2.59 Å and 6 Co at 2.97 Å", "Co2": "8 Ti (4 at 2.56 and 4 at 2.62 Å), 5 Co at 2.97 Å and 1 Mn at 3.00 Å"}, "lowest_mixture_of_other_formulas": [{"formula": "TiCo", "space_group": "Pm-3m", "share_of_atoms": 0.5, "formation_energy_eV_per_atom": -0.408, "structure_is_from": "the Materials Project"}, {"formula": "Ti2MnCo", "space_group": "P4/mmm", "share_of_atoms": 0.5, "formation_energy_eV_per_atom": -0.291, "structure_is_from": "OQMD"}], "energy_above_that_mixture_meV_per_atom": 0}, "notes_on_the_results": {"notes": ["The relaxed crystal is itself among the listed phases, one from Alexandria."]}, "run_times": {"relaxation_and_ground_state": ["The learned potential PET-OMat, first guess at the structure, which DFT may not use (8 atoms): 9 s on 4 vCPUs (AMD EPYC).", "r²SCAN single point, 19 runs: from 11 s (8 atoms, 400 k-points, light settings) to 40 s (16 atoms, 196 k-points, spin-polarised, light settings) on 4 vCPUs (AMD EPYC), summing to 7.9 min.", "r²SCAN single point, 7 runs (spin-polarised): from 9 s (8 atoms, 1,152 k-points) to 28 s (16 atoms, 576 k-points) on 16 vCPUs (AMD EPYC), summing to 2.1 min.", "r²SCAN relaxation, 7 runs (spin-polarised): from 14 s (8 atoms, 392 k-points, 5 steps) to 58 s (8 atoms, 1,152 k-points, 4 steps) on 16 vCPUs (AMD EPYC), summing to 3.3 min.", "r²SCAN single point, 2 runs (8 atoms, spin-polarised, light settings): 41 s (400 k-points) and 56 s (392 k-points) on 4 vCPUs (AMD EPYC).", "r²SCAN single point with band energies (8 atoms, 864 k-points, bands at 207 k-points, spin-polarised): 22 s on 16 vCPUs (AMD EPYC).", "Together these used 2.2 vCPU-hours."]}}